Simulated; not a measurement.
{"formula": "BaRuTeO6", "space_group": "P312", "property": "magnetic ground state among collinear orders", "method": {"name": "r²SCAN", "program": "dft", "known_error": "On insulators without a U in our tests, it told rightly whether a magnet has a net moment or is an antiferromagnet in 124 of 135, missed measured ordered moments by 0.4 μB on average, and gave an order to 9 of 22 that really have none. Its competing phases and elements may have used one too. Put on one zero, their energies agreed within 0.13 meV per atom in nine of ten, but about one magnetic run in fifty ended in another state."}, "notes": ["The moments are spins alone, and a site's is that within a sphere whose radius is about 0.4 of its atom's shortest bond. That holds only a third to three quarters of a 4d or 5d ion's spin.", "The values with spin–orbit coupling rest on a further run, with no atom moved and the spins started along c. All the others leave it out.", "The magnetic orders were compared without spin–orbit coupling, which is strong on Ru, and can change which is lowest."], "caution": "Some of these results are doubtful; see the notes after them.", "structure": {"cell": {"a": 5.273, "c": 5.759}, "sites": [["Ba", "1a", 0, 0, 0], ["Ru", "1d", "1/3", "2/3", 0.5], ["Te", "1f", "2/3", "1/3", 0.5], ["O", "6l", 0.3905, 0.0066, 0.6917]], "relaxed_in": "r²SCAN", "starting_structure": "a calculated one, made by putting other elements into a structure from the Materials Project or the Crystallography Open Database and relaxing it with the learned potential PET-OMat"}, "values": {"magnetic_order": "antiferromagnetic", "kind_of_order_is_decided_in_this_method": false, "net_moment_μB_per_formula_unit": 0.0, "site_moments_μB": {"Ru": [1.16, -1.16], "O": [0.07, -0.07]}, "with_spin_orbit": {"sizes_of_spin_moments_μB": {"Ru": 1.16}}, "without_it_on_the_same_k_points": {"sizes_of_spin_moments_μB": {"Ru": 1.16}}, "list_of_orders": [{"order": "the ground state's order (spins opposed in none of the Ru–Ru pairs at 5.27 Å and all at 5.76 Å)", "energy_meV_per_magnetic_atom": -1.0}, {"order": "spins opposed in none of the Ru–Ru pairs at 5.27 Å and half at 5.76 Å", "energy_meV_per_magnetic_atom": -0.5}, {"order": "parallel spins", "energy_meV_per_magnetic_atom": 0}, {"order": "spins opposed in 1/3 of the Ru–Ru pairs at 5.27 Å and all at 5.76 Å", "energy_meV_per_magnetic_atom": 5.6}]}, "ground_state": {"method": "r²SCAN", "program": "dft", "energy_above_hull_meV_per_atom": 0}, "notes_on_the_results": {"notes": ["By their coarse meshes of k-points, the list's energies can be several meV off.", "The magnetic order is undecided, since the lowest states are too close to rank with confidence. One of them has a net moment of 2.0 μB per formula unit, and the values are for another. Spins are parallel out to 5.27 Å, and opposed in all of the Ru–Ru pairs at 5.76 Å and in all at 7.81 Å. The spins form alternating (001) layers, 5.8 Å apart.", "This is the lowest state found from seven collinear starts. The list's distances and energies, per Ru, are from rougher runs with fewer k-points, on the structure relaxed from parallel spins. With the full k-points, and relaxed only where that promised a gain, this state lies 1.0 meV per Ru below parallel spins. Relaxing this order promised next to no gain, so its structure is the one to which the parallel start relaxed. The gap depends on the order: in r²SCAN and on the same k-points, another state, with a net moment of 2.0 μB per formula unit, has a gap that is 0.09 eV narrower. The list leaves out further states, from +11.6 up.", "Without a U, the gap in r²SCAN of a compound with moments on an open d shell can be several times too narrow."]}}